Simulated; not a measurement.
{"material": "amorphous Ta₀.₈La₀.₂O₁.₉₇N₀.₂₂ on monolayer WSe₂", "family": "amorphous insulators on monolayer channels", "design": {"channel": "WSe2", "host": "Ta", "guest": "La", "share": 0.2, "nitrogen": 0.1}, "what": "one periodic stack of amorphous Ta₀.₈La₀.₂O₁.₉₇N₀.₂₂ and monolayer WSe₂, with two interfaces", "formula": "La7Ta29W12H8N8O75Se24", "method": "A stack is periodic, with one perfect trigonal prismatic sheet of 12 formula units between the two faces of a film of the insulator. The film was melted and quenched alone by the learned potential PET-MAD, with every mass set to 25 u, and four hydrogens on each face, which extra anions balance (two H₂O in an oxide). Restraints kept it within 21 Å, the anions apart, and each hydrogen on an anion near its face. That potential, with D3's dispersion, laid the sheet on the film and set the stack's height. Then r²SCAN+rVV10 relaxed its atoms for up to about eight steps at Γ, and r²SCAN at one other k-point lined up the sheet and the film's middle by the potentials at their atoms. The insulator's edges are medians over 6 cells of the glass alone, which PET-MAD quenched and r²SCAN relaxed. They are from PBE0 with 1/ε∞ of exact exchange, in one snapshot of PET-MAD's zero-point and 300 K vibrations. The sheet is cut from the 2H crystal, as r²SCAN+rVV10 relaxes that. Its edges are the free sheet's in HSE06, each moved as spin–orbit coupling moves r²SCAN's. The code is our DFT code, but for the crystal, the spin–orbit shifts and the glass's ε∞, which are VASP's.", "check_against_measurements": {"summary": "This method failed its check, against 20 barriers for holes by photoemission on MoS₂ and WS₂ of one or more layers. A change of insulator was 1.31 eV off (root mean square), where 0.5 was allowed and predicting no change gives 1.28. The values were 1.0 eV off, and the worst, one each of TiO₂ and ZnO, 2.5 eV. Three changes of channel on silica were 0.95 eV off, against 0.57. Six conduction edges by internal photoemission were from 0.4 eV too low to 1.4 eV too high. These figures are from before hydrogen was tethered to the anions in the melt. The channel's gap, which the barrier for electrons subtracts, is unchecked, as are the density, the permittivity and the bonds.", "properties": {}}, "caveats": ["The barriers rest on the dipoles of the film's faces, which the potential and the assumed amount of hydrogen set, and the standard errors leave that out. The potential feels no long-range field, and nothing keeps a film unpolarised. So a stack's barriers are for the film's middle, between faces whose own can differ by 2 eV. An insulator that is grown on a sheet may meet it quite differently, and its screening of the sheet's gap isn't included.", "A stack has a gap if r²SCAN gives it over 0.3 eV at its one k-point. The others are averaged in, and the mean is unsound if they are the majority.", "By our own rule, a cell is partly crystallised if its cations' strongest Bragg peak is over half a perfect crystal's. Glassy ones have 0.15 to 0.4 of it, and some lie between.", "The hybrid's gaps of these glasses can miss those of real films by about 2 eV either way. Silica's is 9.9 eV against a measured 8.9 (Afanas'ev and Stesmans, 2000).", "The quick quench leaves defects in some films, such as molecules of water, or silicon with under four anions."], "this_stack": {"electron_barrier_ev": 0.493, "hole_barrier_ev": 2.638, "r2scan_gap_at_one_k_point_ev": 1.886}, "mean_of_all_stacks": {"electron_barrier_ev": 0.647, "hole_barrier_ev": 2.483, "percent_with_a_gap": 100.0}, "partly_crystallised": false, "strongest_bragg_peak_of_the_cations": 0.258, "closest_pair_across_without_hydrogen": {"atoms": "Se–O", "angstrom": 2.87}, "hydrogens_on_no_anion": 0, "oxygens_with_two_or_more_hydrogens": 1, "quench_ps": 14.7, "structure_from_learned_potential": {"lattice_angstrom": [[11.424, 0.0, 0.0], [-5.712, 9.894, 0.0], [0.0, 0.0, 24.834]], "sites_fractional": [["W", 0.1646, 0.653, 0.0626], ["Se", 0.8315, 0.3196, 0.9965], ["Se", 0.8314, 0.3206, 0.1309], ["W", 0.3315, 0.9873, 0.0627], ["Se", 0.9964, 0.6514, 0.9965], ["Se", 0.997, 0.653, 0.1283], ["W", 0.1648, 0.1535, 0.063], ["Se", 0.8309, 0.8212, 0.9959], ["Se", 0.8328, 0.821, 0.1296], ["W", 0.3324, 0.4871, 0.0636], ["Se", 0.9969, 0.153, 0.9969], ["Se", 0.9985, 0.1533, 0.1305], ["W", 0.4986, 0.8209, 0.063], ["Se", 0.1652, 0.4852, 0.9968], ["Se", 0.1649, 0.4875, 0.1301], ["W", 0.498, 0.32, 0.0639], ["Se", 0.1651, 0.9875, 0.9952], ["Se", 0.1641, 0.9859, 0.129], ["W", 0.6645, 0.6547, 0.0632], ["Se", 0.3329, 0.3206, 0.997], ["Se", 0.3306, 0.3194, 0.1306], ["W", 0.8307, 0.9873, 0.0635], ["Se", 0.4979, 0.6539, 0.9962], ["Se", 0.4983, 0.6547, 0.1303], ["W", 0.6646, 0.1536, 0.0637], ["Se", 0.3315, 0.82, 0.9956], ["Se", 0.3308, 0.8203, 0.1295], ["W", 0.8299, 0.4853, 0.0634], ["Se", 0.499, 0.1544, 0.9964], ["Se", 0.4972, 0.1528, 0.1305], ["W", 0.9981, 0.8205, 0.0622], ["Se", 0.664, 0.487, 0.9965], ["Se", 0.6645, 0.488, 0.1305], ["W", 0.9974, 0.3194, 0.0637], ["Se", 0.6649, 0.9877, 0.9961], ["Se", 0.6642, 0.9868, 0.1305], ["O", 0.2612, 0.7676, 0.5316], ["O", 0.1163, 0.6873, 0.6075], ["N", 0.6685, 0.5175, 0.6868], ["O", 0.5666, 0.892, 0.5804], ["N", 0.1325, 0.6744, 0.4194], ["La", 0.4599, 0.7498, 0.7831], ["Ta", 0.3876, 0.2231, 0.8099], ["O", 0.9135, 0.4376, 0.7875], ["Ta", 0.3041, 0.7469, 0.4606], ["Ta", 0.5321, 0.4837, 0.7424], ["O", 0.1668, 0.8661, 0.6809], ["O", 0.4793, 0.7288, 0.4851], ["Ta", 0.8722, 0.7942, 0.5435], ["O", 0.5323, 0.1739, 0.8], ["Ta", 0.0927, 0.2074, 0.3839], ["O", 0.8159, 0.1517, 0.5849], ["O", 0.1184, 0.4467, 0.7133], ["Ta", 0.6688, 0.0648, 0.5428], ["O", 0.1641, 0.2698, 0.9027], ["O", 0.1967, 0.2186, 0.5448], ["N", 0.9973, 0.8597, 0.4817], ["Ta", 0.1467, 0.5676, 0.5559], ["O", 0.4973, 0.091, 0.6692], ["O", 0.4463, 0.2619, 0.6152], ["O", 0.349, 0.1451, 0.8745], ["O", 0.1766, 0.0615, 0.2571], ["O", 0.1276, 0.0943, 0.6771], ["Ta", 0.7878, 0.995, 0.4106], ["O", 0.26, 0.0436, 0.7726], ["N", 0.9326, 0.4763, 0.3471], ["Ta", 0.6051, 0.3305, 0.6644], ["O", 0.7139, 0.0086, 0.4793], ["Ta", 0.5343, 0.7064, 0.4156], ["O", 0.8308, 0.4961, 0.8712], ["Ta", 0.4483, 0.1291, 0.4915], ["O", 0.825, 0.9278, 0.6967], ["O", 0.5071, 0.1863, 0.4199], ["O", 0.1875, 0.6765, 0.7939], ["O", 0.2713, 0.0194, 0.3583], ["O", 0.7513, 0.9186, 0.818], ["Ta", 0.1609, 0.5586, 0.3729], ["O", 0.6124, 0.7106, 0.636], ["O", 0.1609, 0.6045, 0.2977], ["O", 0.6843, 0.0318, 0.7533], ["Ta", 0.9954, 0.6115, 0.2903], ["N", 0.5072, 0.4137, 0.2752], ["O", 0.9959, 0.997, 0.7771], ["Ta", 0.097, 0.0533, 0.4942], ["O", 0.9543, 0.4771, 0.5323], ["O", 0.4265, 0.8182, 0.8599], ["O", 0.9682, 0.0901, 0.4518], ["O", 0.9393, 0.5247, 0.68], ["O", 0.633, 0.2779, 0.332], ["La", 0.026, 0.1856, 0.6218], ["O", 0.0901, 0.4596, 0.8716], ["O", 0.4839, 0.523, 0.5512], ["O", 0.6811, 0.2291, 0.506], ["O", 0.0936, 0.3709, 0.3935], ["O", 0.2126, 0.1909, 0.4322], ["O", 0.0826, 0.7251, 0.8803], ["O", 0.6478, 0.6869, 0.7507], ["O", 0.6944, 0.7165, 0.2523], ["Ta", 0.9105, 0.3694, 0.7203], ["O", 0.748, 0.8117, 0.4186], ["Ta", 0.3739, 0.3389, 0.5716], ["O", 0.9771, 0.9948, 0.5592], ["N", 0.7187, 0.284, 0.707], ["O", 0.4109, 0.9342, 0.4472], ["O", 0.2617, 0.0423, 0.5007], ["Ta", 0.5596, 0.0894, 0.7406], ["Ta", 0.8675, 0.0583, 0.7654], ["O", 0.4861, 0.0496, 0.553], ["Ta", 0.7739, 0.4232, 0.5247], ["O", 0.3412, 0.6355, 0.5922], ["O", 0.7706, 0.4315, 0.44], ["O", 0.0254, 0.7694, 0.3271], ["Ta", 0.7718, 0.33, 0.3795], ["N", 0.3529, 0.6634, 0.3895], ["O", 0.3304, 0.5245, 0.8366], ["Ta", 0.7584, 0.7435, 0.6867], ["O", 0.4133, 0.92, 0.7562], ["La", 0.3589, 0.8795, 0.6278], ["O", 0.9373, 0.7733, 0.7211], ["La", 0.2978, 0.9009, 0.8496], ["La", 0.4936, 0.0191, 0.3582], ["La", 0.4368, 0.3217, 0.3705], ["O", 0.3435, 0.7058, 0.6884], ["Ta", 0.1084, 0.974, 0.7275], ["Ta", 0.2029, 0.9335, 0.2949], ["Ta", 0.0468, 0.5773, 0.8382], ["O", 0.8024, 0.6042, 0.5129], ["O", 0.9175, 0.2015, 0.7064], ["O", 0.7663, 0.1649, 0.3904], ["O", 0.255, 0.2778, 0.7966], ["O", 0.9745, 0.2104, 0.8101], ["O", 0.5326, 0.4206, 0.8128], ["O", 0.2946, 0.3829, 0.6305], ["O", 0.1081, 0.4344, 0.609], ["O", 0.4624, 0.2953, 0.721], ["O", 0.7112, 0.3905, 0.595], ["O", 0.8381, 0.5381, 0.2461], ["O", 0.9253, 0.0667, 0.3531], ["O", 0.7329, 0.574, 0.3455], ["O", 0.7078, 0.7835, 0.5328], ["O", 0.2099, 0.5424, 0.4913], ["O", 0.2162, 0.2545, 0.3294], ["O", 0.362, 0.9418, 0.2776], ["La", 0.9047, 0.679, 0.4184], ["Ta", 0.0029, 0.703, 0.6588], ["Ta", 0.532, 0.7053, 0.5695], ["O", 0.6079, 0.8912, 0.3759], ["O", 0.5137, 0.5395, 0.4071], ["Ta", 0.1568, 0.3379, 0.8413], ["O", 0.1167, 0.7675, 0.2368], ["O", 0.4756, 0.2994, 0.5111], ["N", 0.8805, 0.7375, 0.6179], ["O", 0.3892, 0.5125, 0.7222], ["Ta", 0.6862, 0.5537, 0.2752], ["Ta", 0.268, 0.5243, 0.6693], ["H", 0.4299, 0.3669, 0.2486], ["H", 0.1874, 0.7667, 0.2155], ["H", 0.7633, 0.8085, 0.2592], ["H", 0.1868, 0.1417, 0.2762], ["H", 0.7966, 0.8784, 0.8365], ["H", 0.8011, 0.5215, 0.9032], ["H", 0.7531, 0.4244, 0.8531], ["H", 0.3315, 0.5808, 0.866]]}, "structure_after_r2scan": {"lattice_angstrom": [[11.424, 0.0, 0.0], [-5.712, 9.894, 0.0], [0.0, 0.0, 24.834]], "sites_fractional": [["W", 0.1316, 0.6151, 0.0588], ["Se", 0.7987, 0.2824, 0.9925], ["Se", 0.7997, 0.2815, 0.1272], ["W", 0.2995, 0.9499, 0.059], ["Se", 0.9619, 0.6123, 0.9928], ["Se", 0.966, 0.6161, 0.1263], ["W", 0.1333, 0.1164, 0.0587], ["Se", 0.7992, 0.7824, 0.9916], ["Se", 0.8011, 0.7841, 0.1256], ["W", 0.2993, 0.4488, 0.0591], ["Se", 0.9669, 0.1171, 0.9913], ["Se", 0.9667, 0.1161, 0.1261], ["W", 0.4671, 0.7826, 0.059], ["Se", 0.1327, 0.4492, 0.9917], ["Se", 0.1328, 0.4495, 0.1264], ["W", 0.4658, 0.2821, 0.0602], ["Se", 0.1331, 0.9497, 0.9912], ["Se", 0.1325, 0.9494, 0.1259], ["W", 0.6325, 0.6161, 0.0594], ["Se", 0.3017, 0.2828, 0.9921], ["Se", 0.2983, 0.2822, 0.1269], ["W", 0.7999, 0.9503, 0.0586], ["Se", 0.466, 0.6154, 0.9917], ["Se", 0.4658, 0.6158, 0.1265], ["W", 0.6326, 0.1151, 0.0598], ["Se", 0.2998, 0.7826, 0.9919], ["Se", 0.2993, 0.7823, 0.1256], ["W", 0.798, 0.4479, 0.0605], ["Se", 0.4674, 0.1167, 0.9924], ["Se", 0.4655, 0.1147, 0.1272], ["W", 0.9666, 0.7826, 0.0586], ["Se", 0.6322, 0.4484, 0.9928], ["Se", 0.6322, 0.4503, 0.1276], ["W", 0.9665, 0.2828, 0.0591], ["Se", 0.6328, 0.9498, 0.9915], ["Se", 0.6333, 0.9483, 0.1266], ["O", 0.2765, 0.7823, 0.5358], ["O", 0.1246, 0.7025, 0.6099], ["N", 0.6808, 0.5288, 0.6907], ["O", 0.5778, 0.9058, 0.5835], ["N", 0.1385, 0.6833, 0.424], ["La", 0.5021, 0.7847, 0.778], ["Ta", 0.4027, 0.2322, 0.8132], ["O", 0.9074, 0.4296, 0.7937], ["Ta", 0.3101, 0.7571, 0.4639], ["Ta", 0.544, 0.4894, 0.7472], ["O", 0.1772, 0.8812, 0.6833], ["O", 0.4895, 0.7434, 0.4884], ["Ta", 0.8844, 0.8032, 0.5487], ["O", 0.5276, 0.1595, 0.8021], ["Ta", 0.0983, 0.2121, 0.3849], ["O", 0.8317, 0.1629, 0.5855], ["O", 0.1351, 0.4393, 0.7257], ["Ta", 0.6828, 0.0783, 0.5446], ["O", 0.1795, 0.3041, 0.8928], ["O", 0.2059, 0.2265, 0.5438], ["N", 0.0039, 0.8662, 0.4847], ["Ta", 0.1637, 0.5852, 0.562], ["O", 0.5193, 0.1286, 0.6652], ["O", 0.4633, 0.2901, 0.6153], ["O", 0.3525, 0.1551, 0.8779], ["O", 0.1812, 0.0624, 0.2592], ["O", 0.13, 0.1022, 0.6839], ["Ta", 0.7918, 0.0021, 0.4117], ["O", 0.2688, 0.0498, 0.7774], ["N", 0.9296, 0.482, 0.3541], ["Ta", 0.6208, 0.3415, 0.6636], ["O", 0.7236, 0.0179, 0.4814], ["Ta", 0.5388, 0.7128, 0.4196], ["O", 0.8365, 0.561, 0.8585], ["Ta", 0.4564, 0.1326, 0.4912], ["O", 0.8268, 0.9301, 0.7021], ["O", 0.5358, 0.2016, 0.4209], ["O", 0.1439, 0.7205, 0.7878], ["O", 0.2764, 0.0158, 0.36], ["O", 0.7572, 0.9264, 0.8167], ["Ta", 0.1648, 0.5644, 0.378], ["O", 0.6221, 0.7218, 0.64], ["O", 0.1604, 0.6028, 0.303], ["O", 0.7052, 0.0617, 0.7612], ["Ta", 0.994, 0.6089, 0.2945], ["N", 0.5033, 0.4112, 0.2795], ["O", 0.0035, 0.0031, 0.7835], ["Ta", 0.1057, 0.0602, 0.4951], ["O", 0.9725, 0.4913, 0.5345], ["O", 0.4257, 0.8352, 0.8477], ["O", 0.9752, 0.0931, 0.4527], ["O", 0.9685, 0.5377, 0.6898], ["O", 0.6396, 0.2858, 0.3317], ["La", 0.0428, 0.1977, 0.6223], ["O", 0.1256, 0.5, 0.8548], ["O", 0.495, 0.5385, 0.5509], ["O", 0.7003, 0.2431, 0.5079], ["O", 0.1019, 0.3764, 0.3968], ["O", 0.2195, 0.1954, 0.4326], ["O", 0.0953, 0.723, 0.8919], ["O", 0.6633, 0.6896, 0.7565], ["O", 0.6893, 0.7061, 0.2488], ["Ta", 0.9279, 0.3748, 0.7269], ["O", 0.7492, 0.8163, 0.4214], ["Ta", 0.3846, 0.3543, 0.5694], ["O", 0.9925, 0.0016, 0.563], ["N", 0.7384, 0.2973, 0.7067], ["O", 0.4188, 0.9461, 0.4486], ["O", 0.2698, 0.0473, 0.4992], ["Ta", 0.5834, 0.1159, 0.7384], ["Ta", 0.8817, 0.0688, 0.7639], ["O", 0.4997, 0.0664, 0.554], ["Ta", 0.7932, 0.4376, 0.5263], ["O", 0.3542, 0.6467, 0.5965], ["O", 0.7731, 0.4454, 0.4439], ["O", 0.0273, 0.7708, 0.3293], ["Ta", 0.7639, 0.3301, 0.3851], ["N", 0.357, 0.6736, 0.3932], ["O", 0.3642, 0.5536, 0.8253], ["Ta", 0.7675, 0.744, 0.6898], ["O", 0.4506, 0.9341, 0.7291], ["La", 0.3746, 0.8977, 0.6359], ["O", 0.9469, 0.7831, 0.7255], ["La", 0.2902, 0.91, 0.8569], ["La", 0.4975, 0.0218, 0.3564], ["La", 0.4428, 0.3294, 0.3738], ["O", 0.3301, 0.7007, 0.6924], ["Ta", 0.1156, 0.9808, 0.733], ["Ta", 0.2059, 0.9328, 0.2956], ["Ta", 0.04, 0.596, 0.8372], ["O", 0.8161, 0.6163, 0.5174], ["O", 0.9235, 0.2028, 0.7028], ["O", 0.7691, 0.1684, 0.3918], ["O", 0.2875, 0.3025, 0.7912], ["O", 0.9956, 0.2333, 0.8022], ["O", 0.558, 0.4234, 0.8172], ["O", 0.2945, 0.3879, 0.628], ["O", 0.1146, 0.4515, 0.6174], ["O", 0.4835, 0.3044, 0.7241], ["O", 0.7293, 0.4056, 0.597], ["O", 0.8352, 0.5338, 0.2508], ["O", 0.9288, 0.0713, 0.3549], ["O", 0.7265, 0.5785, 0.3484], ["O", 0.7211, 0.795, 0.5376], ["O", 0.2221, 0.5572, 0.4962], ["O", 0.2208, 0.256, 0.3304], ["O", 0.367, 0.9443, 0.2781], ["La", 0.9061, 0.6857, 0.4201], ["Ta", 0.0174, 0.712, 0.6655], ["Ta", 0.544, 0.7202, 0.5734], ["O", 0.6118, 0.8963, 0.3776], ["O", 0.5099, 0.5422, 0.4128], ["Ta", 0.1807, 0.3686, 0.8298], ["O", 0.1174, 0.7642, 0.2396], ["O", 0.4748, 0.3015, 0.5094], ["N", 0.891, 0.7425, 0.6231], ["O", 0.413, 0.526, 0.7175], ["Ta", 0.6835, 0.5509, 0.2777], ["Ta", 0.2725, 0.525, 0.6745], ["H", 0.4254, 0.377, 0.2529], ["H", 0.1862, 0.7606, 0.218], ["H", 0.7553, 0.8003, 0.2461], ["H", 0.1946, 0.1441, 0.2785], ["H", 0.7985, 0.8781, 0.8318], ["H", 0.8245, 0.5955, 0.8923], ["H", 0.7481, 0.4933, 0.8444], ["H", 0.3601, 0.6041, 0.856]]}, "definitions": "The barrier for holes is the channel's valence edge less the insulator's, and that for electrons is the insulator's conduction edge less the channel's. By our own rule, the glass's valence edge passes over one filled level for every 20 anions, which in oxides usually puts it 0.2 to 0.7 eV under the highest, and with nitrogen can put it further. Its conduction edge passes over up to as many empty levels that are spread over fewer than ten atoms.", "run_times": ["r²SCAN and HSE06 on the channel in our DFT code, 2 runs (3 to 12 atoms): 24 to 45 s each on 16 vCPUs (AMD EPYC, Intel Xeon).", "melt, quench and vibrations of the glass with PET-MAD, 6 runs (96 atoms): 2,032 to 2,554 s each on 4 vCPUs (AMD EPYC).", "r²SCAN relaxation of the glass in our DFT code, 6 runs (96 atoms): 201 to 747 s each on 16 vCPUs (AMD EPYC, Intel Xeon).", "levels of the glass in our DFT code, once with HSE06 and twice with dielectric-dependent PBE0, 6 runs (96 atoms): 239 to 379 s each on 16 vCPUs (AMD EPYC, Intel Xeon).", "melt and quench of the film with PET-MAD, 16 runs (127 atoms): 1,803 to 2,802 s each on 4 vCPUs (AMD EPYC).", "relaxation of the sheet on the film with PET-MAD and D3, 16 runs (163 atoms): 360 to 1,049 s each on 4 vCPUs (AMD EPYC).", "r²SCAN+rVV10 relaxation of the stack in our DFT code, 16 runs (163 atoms): 88 to 225 s each on 16 vCPUs (AMD EPYC, Intel Xeon)."]}